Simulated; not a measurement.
{"material": "amorphous SiO₂/largely crystalline HfO₂ with an oxide layer of 75% Ba and 25% Pb", "family": "dipole layers between amorphous silica and largely crystalline hafnia", "design": {"dopant": "Pb", "codopant": "Ba", "share": 75}, "added_cations_1e14_per_cm2": {"Ba": 5.44, "Pb": 1.81}, "method": "Learned potentials made this structure. NEP89 quenched the two films, and PET-MAD relaxed them, and then, with every mass set to 25 u, melted the middle of the stack at 5000 K, held it at 3200 K for 4.5 ps, cooled it to 1400 K in 9 ps and then to 100 K, and relaxed it. r²SCAN at 500 eV (PAW, Γ point, dipole correction) then relaxed it for up to 12 steps, towards 0.12 eV/Å. Atoms tagged 0 stayed where the potentials put them, and those tagged 2 moved as one body. The undoped stacks' and crystalline oxides' values were calculated beforehand in the DFT code, with the same PAW files. A threshold shift is the vacuum step of a blank, which is the same stack with a layer of HfO₂, less this stack's.", "check_against_measurements": "This method missed its check: for six elements, differences between mean shifts were 0.32 V off, where 0.25 was allowed and predicting no change gives 0.44. That supports a large change's direction, and not its size. The other quantities are unchecked. No measured shift was compared for Ba. No measured shift was compared for Pb.", "limits": "There is no silicon channel, gate metal or fixed charge, and the layer was put at the interface by hand. The potentials have no explicit long-range electrostatics. PET-MAD's energies favour large dipoles more than r²SCAN's do, so it probably exaggerates differences between layers. The slab's free faces can set its gap. The melt's height is fixed by an assumed volume for each oxide, which the added thickness mostly repeats.", "note": "This is one small glass. Its step scatters from glass to glass by 0.6 to 1.2 V, depending on the layer, so only the mean of many is a prediction. A state's shares are as the DFT code divides it among the atoms, and another division would give other shares.", "zero_of_the_shifts": "The blank only adds HfO₂ to HfO₂, which should shift nothing, yet its vacuum step lies 0.26 ± 0.05 V from that of the stack with no layer, for an unknown cause. So the zero of these shifts is unsure by about that much, and those from the blank were mostly more negative than the measured ones.", "threshold_shift_of_all_cells_V": {"mean": -1.368, "standard_error": 0.085, "cells": 128, "mean_from_the_stack_with_no_layer": -1.103}, "r2SCAN": {"vacuum_step_hafnia_less_silica_eV": -0.208, "slab_gap_eV": 3.22, "highest_filled_state_shares": {"O": 0.96, "Si": 0.0, "Hf": 0.04, "Ba": 0.0, "Pb": 0.0}, "lowest_empty_state_shares": {"O": 0.62, "Si": 0.3, "Hf": 0.0, "Ba": 0.06, "Pb": 0.01}, "threshold_shift_V": -1.715, "largest_force_left_eV_per_angstrom": 0.669, "dopants": {"Ba": {"effective_coordination_number": 4.82, "oxygen_bond_angstrom": 2.631, "share_of_its_oxygens_on_Si": 0.5, "share_of_its_oxygens_on_Hf": 0.57}, "Pb": {"effective_coordination_number": 3.47, "oxygen_bond_angstrom": 2.35, "share_of_its_oxygens_on_Si": 0.5, "share_of_its_oxygens_on_Hf": 0.5}}, "Si_O_Si_bridges": 42, "oxygens_on_one_Si": 11, "O_O_bonds": 0}, "structure_from_the_learned_potentials": {"cell_angstrom": [10.5, 10.5, 30.0], "elements": "O O O O O Si O Si O O O O Si O Si O Si O Si O O O O Si O Si Si Si O Si O O O Si O Si Si O Si Si O O Si O O Si O Si O O O O O O O Si Si O O O O Si O O O O O O Si O O Si O O O O Hf O Hf Hf Hf Hf O O O O O O O Hf O O O O O O Hf O Hf Hf O O O O O O Hf O O O O Hf O Hf O O O Hf O Hf O O O O Hf O O O O O Hf Hf Hf O O Hf Hf O O Hf O Hf Hf Hf O Ba O O O Ba Pb O O Ba Pb O Ba Ba Ba O", "tags": "1110100010101001100111111110100100011111110100100011001110100000010000101121112222212122212111212212111121221121212122222211221222121111121121121111111111111111", "positions_angstrom": [[4.506, 1.479, 10.686], [2.536, 7.708, 10.069], [5.642, 5.807, 11.698], [7.817, 4.798, 8.175], [0.307, 4.296, 12.392], [1.522, 1.25, 6.424], [5.402, 3.393, 7.918], [4.64, 0.647, 6.555], [5.673, 9.688, 10.23], [2.52, 8.545, 5.604], [4.224, 4.508, 9.995], [1.077, 5.396, 6.905], [4.539, 0.301, 9.658], [9.558, 6.74, 8.136], [8.636, 4.002, 7.019], [9.308, 0.988, 9.234], [2.492, 7.467, 11.69], [3.071, 0.876, 6.31], [10.462, 2.067, 8.778], [5.354, 9.66, 13.908], [2.406, 7.08, 16.35], [7.466, 6.611, 9.918], [4.832, 7.112, 14.736], [9.38, 4.711, 11.698], [7.234, 0.072, 12.318], [1.937, 8.594, 15.879], [4.284, 8.414, 13.968], [1.106, 8.886, 6.322], [8.937, 3.11, 11.652], [4.436, 5.568, 5.923], [0.708, 10.421, 5.861], [0.532, 2.653, 10.18], [4.964, 9.688, 5.922], [10.241, 6.297, 6.717], [1.336, 2.779, 5.819], [6.936, 9.446, 11.181], [4.186, 5.0, 11.561], [8.284, 9.42, 10.245], [0.094, 2.682, 11.759], [8.672, 10.076, 8.822], [2.887, 5.868, 11.861], [9.63, 5.21, 10.197], [2.011, 4.146, 6.451], [0.421, 8.581, 15.388], [1.316, 8.785, 7.948], [4.153, 4.334, 8.403], [7.689, 10.452, 15.007], [5.995, 3.208, 6.394], [0.04, 7.7, 5.939], [4.352, 5.691, 7.544], [8.174, 5.641, 12.311], [1.081, 7.776, 12.321], [7.597, 3.036, 6.288], [9.241, 5.176, 6.049], [3.048, 10.173, 9.538], [6.56, 0.242, 13.877], [7.03, 6.54, 11.458], [9.753, 3.099, 7.76], [6.999, 8.041, 12.024], [5.626, 4.54, 5.529], [3.855, 8.33, 7.843], [4.02, 8.399, 6.213], [4.667, 7.1, 5.477], [5.421, 1.825, 5.79], [1.115, 1.322, 7.969], [8.403, 9.531, 7.442], [2.792, 3.655, 7.804], [5.012, 0.698, 8.14], [2.661, 8.774, 8.865], [3.067, 4.83, 5.409], [0.526, 1.521, 12.685], [8.626, 5.834, 9.105], [7.378, 0.377, 18.548], [4.985, 3.211, 19.455], [2.163, 2.067, 24.59], [2.202, 9.685, 17.051], [3.91, 8.424, 20.647], [9.011, 0.374, 20.953], [7.413, 8.464, 24.163], [2.161, 5.878, 23.067], [0.412, 8.465, 24.165], [0.413, 3.214, 24.165], [7.413, 6.991, 22.775], [4.886, 8.572, 17.125], [0.412, 9.716, 22.58], [4.032, 6.93, 19.238], [0.413, 1.743, 22.775], [5.664, 7.319, 24.589], [0.413, 4.466, 22.582], [4.173, 6.721, 17.226], [9.16, 9.758, 24.536], [5.602, 5.609, 20.947], [9.152, 6.337, 20.984], [3.32, 3.365, 15.521], [9.162, 2.067, 24.588], [5.882, 8.362, 20.95], [3.913, 8.464, 24.166], [7.412, 1.742, 22.774], [3.757, 4.862, 20.171], [5.662, 5.878, 23.067], [6.028, 1.771, 13.849], [2.534, 3.197, 20.389], [4.11, 10.039, 19.441], [7.548, 8.235, 19.181], [2.162, 7.318, 24.591], [10.096, 8.683, 19.602], [5.661, 0.629, 23.064], [9.162, 7.317, 24.59], [5.749, 0.824, 20.947], [0.424, 0.994, 18.888], [3.91, 4.464, 22.584], [0.449, 10.243, 20.401], [7.412, 9.715, 22.579], [1.114, 2.817, 18.846], [3.91, 9.714, 22.582], [5.156, 1.386, 16.742], [2.16, 9.759, 24.539], [2.162, 0.629, 23.065], [0.413, 6.992, 22.776], [9.162, 0.629, 23.064], [5.662, 2.068, 24.59], [5.662, 4.51, 24.541], [5.282, 5.056, 16.883], [7.699, 5.313, 18.867], [7.412, 3.214, 24.165], [3.912, 1.742, 22.776], [1.872, 8.533, 20.61], [3.912, 6.991, 22.779], [7.41, 4.465, 22.582], [2.159, 4.509, 24.542], [4.026, 10.318, 17.485], [9.163, 5.878, 23.066], [0.49, 7.002, 20.301], [0.485, 3.671, 17.141], [9.95, 3.645, 19.507], [3.869, 1.601, 20.234], [7.256, 6.651, 20.282], [9.162, 4.507, 24.538], [2.223, 0.648, 21.008], [9.497, 4.944, 17.924], [5.663, 9.76, 24.538], [4.196, 3.313, 17.281], [7.218, 9.918, 20.296], [3.912, 3.214, 24.166], [4.41, 3.807, 12.584], [7.579, 2.996, 20.353], [3.781, 8.2, 12.415], [0.185, 6.389, 18.443], [3.037, 4.691, 18.217], [9.094, 8.616, 17.253], [3.693, 2.001, 13.779], [2.164, 5.911, 20.942], [3.102, 1.72, 18.277], [6.72, 5.343, 14.878], [7.385, 1.539, 16.717], [8.973, 5.501, 16.076], [6.399, 2.702, 11.225], [10.218, 9.62, 13.179], [1.168, 5.042, 15.131], [2.972, 9.084, 14.697]]}, "structure_after_r2SCAN": {"cell_angstrom": [10.5, 10.5, 30.0], "elements": "O O O O O Si O Si O O O O Si O Si O Si O Si O O O O Si O Si Si Si O Si O O O Si O Si Si O Si Si O O Si O O Si O Si O O O O O O O Si Si O O O O Si O O O O O O Si O O Si O O O O Hf O Hf Hf Hf Hf O O O O O O O Hf O O O O O O Hf O Hf Hf O O O O O O Hf O O O O Hf O Hf O O O Hf O Hf O O O O Hf O O O O O Hf Hf Hf O O Hf Hf O O Hf O Hf Hf Hf O Ba O O O Ba Pb O O Ba Pb O Ba Ba Ba O", "tags": "1110100010101001100111111110100100011111110100100011001110100000010000101121112222212122212111212212111121221121212122222211221222121111121121121111111111111111", "positions_angstrom": [[4.429, 1.661, 10.55], [2.37, 7.678, 9.996], [5.482, 5.982, 11.65], [7.817, 4.798, 8.175], [0.168, 4.321, 12.419], [1.522, 1.25, 6.424], [5.402, 3.393, 7.918], [4.64, 0.647, 6.555], [5.561, 9.781, 10.355], [2.52, 8.545, 5.604], [4.206, 4.527, 9.988], [1.077, 5.396, 6.905], [4.486, 0.386, 9.659], [9.558, 6.74, 8.136], [8.636, 4.002, 7.019], [9.32, 0.984, 9.218], [2.169, 7.357, 11.582], [3.071, 0.876, 6.31], [10.462, 2.067, 8.778], [4.686, 9.847, 13.827], [1.53, 7.874, 16.343], [7.466, 6.65, 9.908], [3.882, 7.497, 14.876], [9.262, 4.717, 11.687], [6.897, 0.058, 12.631], [1.181, 9.333, 15.679], [3.515, 8.716, 13.885], [1.106, 8.886, 6.322], [8.859, 3.108, 11.566], [4.436, 5.568, 5.923], [0.708, 10.421, 5.861], [0.516, 2.686, 10.166], [4.964, 9.688, 5.922], [10.241, 6.297, 6.717], [1.336, 2.779, 5.819], [6.754, 9.53, 11.381], [4.086, 5.072, 11.522], [8.161, 9.72, 10.533], [0.03, 2.739, 11.735], [8.524, 10.121, 8.999], [2.698, 5.82, 11.725], [9.602, 5.225, 10.211], [2.011, 4.146, 6.451], [-0.358, 9.305, 15.238], [1.316, 8.785, 7.948], [4.153, 4.334, 8.403], [6.765, 10.568, 15.405], [5.995, 3.208, 6.394], [0.04, 7.7, 5.939], [4.352, 5.691, 7.544], [8.014, 5.603, 12.272], [0.707, 7.524, 12.155], [7.597, 3.036, 6.288], [9.241, 5.176, 6.049], [3.033, 10.168, 9.55], [5.956, 0.33, 14.034], [6.94, 6.578, 11.42], [9.753, 3.099, 7.76], [6.924, 8.056, 12.063], [5.626, 4.54, 5.529], [3.855, 8.33, 7.843], [4.02, 8.399, 6.213], [4.667, 7.1, 5.477], [5.421, 1.825, 5.79], [1.115, 1.322, 7.969], [8.16, 9.36, 7.737], [2.792, 3.655, 7.804], [5.012, 0.698, 8.14], [2.661, 8.774, 8.865], [3.067, 4.83, 5.409], [0.481, 1.578, 12.648], [8.626, 5.834, 9.105], [5.461, 1.098, 18.36], [3.814, 3.969, 19.337], [0.952, 2.852, 24.4], [1.67, 10.618, 16.532], [2.7, 9.079, 20.528], [7.785, 1.06, 20.673], [6.202, 9.25, 23.973], [0.95, 6.663, 22.878], [-0.798, 9.251, 23.976], [-0.798, 3.999, 23.976], [6.202, 7.776, 22.585], [4.038, 9.218, 17.038], [-0.799, 10.501, 22.391], [2.985, 7.674, 19.082], [-0.798, 2.528, 22.586], [4.453, 8.104, 24.4], [-0.798, 5.251, 22.393], [3.326, 7.335, 17.072], [7.95, 10.544, 24.347], [4.455, 6.361, 20.752], [7.97, 7.087, 20.807], [2.404, 4.131, 15.344], [7.951, 2.852, 24.399], [4.712, 9.114, 20.772], [2.702, 9.249, 23.977], [6.201, 2.527, 22.585], [2.615, 5.648, 19.941], [4.451, 6.663, 22.878], [5.592, 1.886, 13.929], [1.332, 3.994, 20.039], [2.895, 10.734, 19.372], [6.512, 9.064, 19.05], [0.951, 8.103, 24.402], [9.043, 9.303, 19.299], [4.451, 1.414, 22.875], [7.952, 8.102, 24.401], [4.52, 1.628, 20.81], [-0.725, 1.485, 18.543], [2.7, 5.249, 22.394], [-0.758, 10.897, 20.181], [6.201, 10.5, 22.39], [-0.062, 3.309, 18.648], [2.7, 10.499, 22.392], [4.174, 2.197, 16.337], [0.949, 10.544, 24.35], [0.951, 1.414, 22.876], [-0.798, 7.777, 22.586], [7.952, 1.415, 22.874], [4.451, 2.854, 24.4], [4.451, 5.295, 24.352], [4.481, 5.6, 16.79], [6.642, 6.134, 18.672], [6.201, 3.999, 23.976], [2.702, 2.527, 22.587], [0.686, 9.285, 20.506], [2.701, 7.776, 22.589], [6.199, 5.25, 22.392], [0.948, 5.294, 24.353], [3.41, 11.043, 17.436], [7.952, 6.664, 22.877], [-0.67, 7.704, 20.157], [-0.521, 4.297, 16.997], [8.685, 4.075, 19.218], [2.667, 2.319, 20.073], [6.105, 7.447, 20.084], [7.951, 5.293, 24.349], [0.925, 1.504, 20.776], [8.408, 5.516, 17.78], [4.452, 10.545, 24.349], [3.216, 4.028, 17.156], [5.938, 10.661, 20.138], [2.702, 3.999, 23.977], [4.304, 4.004, 12.671], [6.296, 3.8, 20.215], [3.314, 8.248, 12.344], [-0.87, 6.898, 18.355], [2.142, 5.582, 17.889], [8.128, 8.892, 16.96], [3.109, 2.411, 14.076], [1.054, 6.707, 20.754], [2.128, 2.405, 18.078], [5.785, 5.726, 14.717], [6.457, 2.036, 16.609], [7.987, 6.161, 15.933], [6.256, 2.694, 11.589], [10.125, 9.688, 12.772], [0.387, 5.76, 15.157], [2.092, 9.422, 14.262]]}, "run_times": ["melt and quench of 2 cells with the learned potential PET-MAD, 64 runs (160 atoms): 2,989 to 5,808 s each on 4 vCPUs (AMD EPYC, Intel Xeon).", "r²SCAN relaxation, 128 runs (160 atoms): 133 to 1,210 s each on 16 vCPUs (AMD EPYC, Intel Xeon).", "HSE06 single point, 4 runs (160 atoms): 426 to 1,100 s each on 16 vCPUs (AMD EPYC, Intel Xeon)."]}